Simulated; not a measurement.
{"formula": "NbCrPd6", "space_group": "P4/mmm", "property": "electric field gradients and quadrupole couplings", "method": {"name": "r²SCAN", "program": "our DFT code", "known_error": "In our tests on 74 crystals, none a known magnet or with a U, 83 quadrupole couplings lay typically 10% from the measured ones, but small ones can be far off, and in four salts with nearly degenerate d orbitals Fe's Mössbauer splittings were mostly 1.6 to 3 times too large."}, "notes": ["The gradients are for atoms at rest. Vzz is the tensor's principal value of largest size. A coupling is the size of eQVzz/h, for the isotope's tabulated quadrupole moment Q (Stone, IAEA, INDC(NDS)-0833, 2021). A site's number counts its element's sites in the structure's order.", "The gradients are those of the magnetic state, whose order, uneven filling of the orbitals or slight distortion can give a site a gradient or an asymmetry that the structure's symmetry forbids. Where it makes a site's atoms differ, the largest is given. An NQR line leaves out the hyperfine field of that order, which would split it.", "The remaining notes are on the crystal's structure and ground state.", "r²SCAN can give a metal moments that are too large, or that the real one lacks, and can choose the wrong order."], "caution": "Some of these results are doubtful; see the notes after them.", "values": {"sites": {"Nb": {"Vzz_1e21_V_per_m2": -1.02, "asymmetry": 0.0, "Vzz_axis": "along c", "isotope": "93Nb", "quadrupole_coupling_size_MHz": 7.87, "highest_NQR_line_MHz": 1.31}, "Cr": {"Vzz_1e21_V_per_m2": -1.25, "asymmetry": 0.0, "isotope": "53Cr", "quadrupole_coupling_size_MHz": 4.52, "highest_NQR_line_MHz": 2.26}, "Pd1": {"Vzz_1e21_V_per_m2": -9.97, "asymmetry": 0.0, "isotope": "105Pd", "quadrupole_coupling_size_MHz": 159, "highest_NQR_line_MHz": 47.7}, "Pd2": {"Vzz_1e21_V_per_m2": -4.26, "asymmetry": 0.0, "isotope": "105Pd", "quadrupole_coupling_size_MHz": 68.0, "highest_NQR_line_MHz": 20.4}, "Pd3": {"Vzz_1e21_V_per_m2": -6.65, "asymmetry": 0.04, "isotope": "105Pd", "quadrupole_coupling_size_MHz": 106, "highest_NQR_line_MHz": 31.8}}}, "structure": {"cell": {"a": 3.925, "c": 7.833}, "sites": [["Nb", "1a", 0, 0, 0], ["Cr", "1b", 0, 0, 0.5], ["Pd", "1c", 0.5, 0.5, 0], ["Pd", "1d", 0.5, 0.5, 0.5], ["Pd", "4i", 0, 0.5, 0.2452]], "relaxed_in": "r²SCAN", "starting_structure": "a calculated one from the Alexandria database"}, "ground_state": {"method": "r²SCAN", "program": "our DFT code", "energy_above_hull_meV_per_atom": 0, "magnetic_order": "antiferromagnetic"}, "notes_on_the_results": {"notes": ["By Löwdin's projections, Nb's d orbitals hold 4.01 electrons, and dxy + dx²−y² − (dxz + dyz)/2 − dz² is −0.04, with z along the axis of Vzz. These counts move charge from anions to cations, so they compare only between sites with like neighbours, and to about 0.03 electron. A positive imbalance makes Vzz more positive, but uneven p orbitals, which aren't counted, often outweigh it.", "The gradient at Pd1, Pd2 and Pd3 is what is left of large parts that cancel. In our repeats of gradients over 0.3 × 10²¹ V/m² that passed our other checks, our DFT code's and VASP's sizes differed by over a quarter at 3 of 36 sites of Pd and 12 of 55 of Pt.", "At Cr, Pd1, Pd2 and Pd3, a coarser mesh of k-points may change the gradient by up to a quarter, or by 0.04 × 10²¹ V/m² where it is small."]}, "run_times": {"this_property": ["Our DFT code, r²SCAN single point with electric field gradients, 2 runs (16 atoms, spin-polarised): 34 s (392 k-points) and 56 s (800 k-points) on 16 vCPUs (AMD EPYC).", "Our DFT code, r²SCAN single point (16 atoms, 400 k-points, spin-polarised): 44 s on 16 vCPUs (AMD EPYC).", "Together these used 36 vCPU-minutes."]}}